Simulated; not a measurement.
{"material": "amorphous Si₉₁Sc₉ oxynitride with 32% N", "family": "silicate, aluminate and oxynitride glasses", "design": {"Al": 0, "Mg": 0, "Sr": 0, "La": 0, "Y": 0, "Sc": 9, "Ta": 0, "Ti": 0, "nitrogen": 32}, "nominal_atomic_percent": {"Si": 33.89, "Sc": 3.35, "O": 42.68, "N": 20.08}, "method": "A learned potential (a NEP fitted to r²SCAN) cooled 16 melts of about 401 atoms from 4224 K at 7 K/ps in LAMMPS. Anions were kept from pairing in the melts, and any percentage of N in the name is of the anions. The densities and neighbours are the potential's, at 300 K, over the 16 that stayed amorphous. The mean coordination counts the anions around a cation, which lie within 2.75 Å of Sc and 2.1 Å of Si, or 0.1 Å more for nitrogen. The neighbours are counted in the same way. The rest are means over small cells, which the potential quenched faster. r²SCAN in the DFT code relaxed the atoms without spin, in a cell whose volume the potential had set, and HSE06 was run on the result. A gap lies between a cell's highest filled and lowest empty levels at Γ, so tail and defect states count. The formation energy is from the elements' crystals and O₂ and N₂ molecules, with no correction. The quench is many orders of magnitude faster than any real melt's, and the glass has no hydrogen or pores, so a deposited film may be denser or lighter. This composition may crystallise, unmix or lose nitrogen when it is really melted.", "check_against_measurements": {"summary": "This method's density was compared with 56 measurements on bulk silicate, aluminate and oxynitride glasses, of which 23 were new after the potential's last refit. It was 4% low on average and 11% low at worst, in the only glass with Ta, and a change between two glasses was off by 3.7% (root mean square). Only one glass had Ti, and every one with nitrogen also had Mg, Sr, Sc, Y or La. The number density is the same quantity over the known mean mass, so it has the same errors. No deposited film was compared, and nor was any gap, formation energy or coordination number.", "properties": {"density": {"bar": "met", "least_change_taken_as_resolved": "8%"}, "number density": {"bar": "met", "least_change_taken_as_resolved": "8%"}}}, "density_g_per_cm3": {"mean": 2.646, "standard_error": 0.012}, "atoms_per_nm3": {"mean": 77.121, "standard_error": 0.356}, "mean_coordination": {"mean": 4.113, "standard_error": 0.005}, "formation_energy_ev_per_atom": {"mean": -2.282, "standard_error": 0.008}, "r2scan_gap_ev": {"mean": 3.158, "standard_error": 0.178}, "hse06_gap_ev": {"mean": 4.352, "standard_error": 0.161}, "each_glass_density_g_per_cm3": [2.667, 2.651, 2.649, 2.729, 2.636, 2.686, 2.632, 2.594, 2.705, 2.603, 2.552, 2.637, 2.578, 2.702, 2.696, 2.624], "neighbours": {"Sc": {"O": {"number": 3.698, "distance_angstrom": 2.171}, "N": {"number": 1.553, "distance_angstrom": 2.218}}, "Si": {"O": {"number": 2.357, "distance_angstrom": 1.636}, "N": {"number": 1.643, "distance_angstrom": 1.735}}}, "small_cells": {"asked": 6, "relaxed": 6, "with_hse06": 6, "whose_relaxation_ended_early": 0, "with_crystalline_order": 0}, "run_times": ["a learned potential's quench at 7 K/ps in LAMMPS, 4 melts to a run, 4 runs (400 to 403 atoms): 4,547 to 5,208 s each on 4 vCPUs (AMD EPYC).", "a learned potential's quench of 6 small cells in LAMMPS (83 atoms): 259 s on 4 vCPUs (AMD EPYC).", "r²SCAN relaxation, 6 runs (78 to 83 atoms): 19 to 44 s each on 16 vCPUs (AMD EPYC, Intel Xeon).", "r²SCAN single point, 6 runs (78 to 83 atoms): 6 to 15 s each on 16 vCPUs (AMD EPYC, Intel Xeon).", "HSE06 single point, 6 runs (78 to 83 atoms): 15 to 24 s each on 16 vCPUs (AMD EPYC, Intel Xeon)."]}